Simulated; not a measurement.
{"formula": "Ag3AsS4", "space_group": "Pmn2_1", "property": "Seebeck coefficient against doping and temperature", "of": {"carriers": "holes"}, "method": {"name": "Boltzmann equation at a constant relaxation time, on HSE06's bands with spin–orbit coupling, as our own script fitted them to its levels and r²SCAN's", "program": "The DFT code and BoltzTraP2 26.3.1", "known_error": "In our tests on 16 doped crystals with gaps under 1 eV in r²SCAN, it missed 66 measured coefficients by 20 μV/K in the median, and nine in ten by under 70."}, "notes": ["BoltzTraP2 interpolated the bands from 89 k-points that symmetry leaves distinct, and misses further points near the edges by about 3 meV.", "Each mass is that of one parabolic band with as many holes and the same conductivity or Seebeck coefficient.", "The values without an axis are for grains of all orientations side by side.", "While one sign of carrier conducts, the coefficient depends on how the relaxation time changes with energy, and not on its length. The second set of values has scattering in proportion to the density of states, which in doped crystals missed measurements by more, nearly always falling short, and sometimes had the wrong sign.", "The highest power factor is sought among the dopings of 10¹⁷ to 10²¹ per cm³ that give the coefficient the carriers' own sign, and leave the Fermi level within 0.5 eV of the gap.", "Doping only moves the Fermi level in the static crystal's bands, which is crude at 10²¹ per cm³. Phonon drag and polarons are left out, and whether the crystal can be so doped or so heated isn't calculated.", "The remaining notes are on the crystal's structure and ground state.", "r²SCAN puts Cu's and Ag's filled d levels too high, so such a compound's gap is typically 0.6 to 1.1 eV too narrow, and can close."], "caution": "Some of these results are doubtful; see the notes after them.", "structure": {"cell": {"a": 7.817, "b": 6.987, "c": 6.615}, "sites": [["Ag", "2a", 0, 0.1495, 0], ["Ag", "4b", 0.2327, 0.3096, 0.46], ["As", "2a", 0, 0.8143, 0.4792], ["S", "2a", 0, 0.1029, 0.6101], ["S", "2a", 0, 0.8132, 0.1485], ["S", "4b", 0.2294, 0.6592, 0.5839]], "relaxed_in": "r²SCAN", "starting_structure": "a measured one from the Crystallography Open Database"}, "values": {"net_doping_per_cm3": [1e+18, 1e+19, 1e+20, 1e+21], "seebeck_coefficient_microvolt_per_K": {"300 K": [541, 347, 180, 71], "600 K": [674, 476, 286, 127], "900 K": [738, 540, 345, 164]}, "seebeck_coefficient_with_scattering_by_density_of_states_microvolt_per_K": {"300 K": [432, 239, 84, 20], "600 K": [563, 366, 181, 53], "900 K": [637, 442, 249, 87]}, "seebeck_coefficient_by_axis_microvolt_per_K": {"a": {"300 K": [533, 339, 172, 69], "600 K": [666, 468, 278, 120], "900 K": [728, 530, 335, 153]}, "b": {"300 K": [551, 357, 188, 68], "600 K": [679, 481, 290, 132], "900 K": [747, 549, 354, 176]}, "c": {"300 K": [566, 372, 204, 83], "600 K": [700, 503, 310, 143], "900 K": [763, 565, 369, 185]}}, "conductivity_over_relaxation_time_1e18_per_ohm_m_s": {"300 K": [0.031, 0.3, 2.7, 18], "600 K": [0.022, 0.22, 2.1, 16], "900 K": [0.017, 0.17, 1.6, 14]}, "conductivity_over_relaxation_time_by_axis_1e18_per_ohm_m_s": {"a": {"300 K": [0.062, 0.61, 5.2, 34], "600 K": [0.041, 0.41, 3.9, 30], "900 K": [0.031, 0.31, 3.0, 24]}, "b": {"300 K": [0.019, 0.19, 1.8, 12], "600 K": [0.014, 0.14, 1.4, 11], "900 K": [0.012, 0.12, 1.1, 9.8]}, "c": {"300 K": [0.011, 0.1, 1.0, 9.1], "600 K": [0.0093, 0.093, 0.91, 8.3], "900 K": [0.0081, 0.081, 0.8, 7.3]}}, "undoped_seebeck_coefficient_microvolt_per_K": {"900 K": -618}, "undoped_seebeck_coefficient_with_scattering_by_density_of_states_microvolt_per_K": {"900 K": -857}, "undoped_seebeck_coefficient_by_axis_microvolt_per_K": {"a": {"900 K": -454}, "b": {"900 K": -714}, "c": {"900 K": -744}}, "undoped_conductivity_over_relaxation_time_1e18_per_ohm_m_s": {"900 K": 0.00039}, "undoped_conductivity_over_relaxation_time_by_axis_1e18_per_ohm_m_s": {"a": {"900 K": 0.00047}, "b": {"900 K": 0.00039}, "c": {"900 K": 0.00032}}, "undoped_carriers_of_each_sign_per_cm3": {"900 K": 3400000000000000.0}, "fermi_level_below_the_valence_band_top_eV": {"300 K": [-0.09, -0.03, 0.04, 0.17], "600 K": [-0.26, -0.14, -0.02, 0.14], "900 K": [-0.47, -0.29, -0.11, 0.1]}, "conductivity_mass_in_electron_masses": {"300 K": [0.92, 0.94, 1.1, 1.5], "600 K": [1.3, 1.3, 1.4, 1.7], "900 K": [1.7, 1.7, 1.7, 2.0]}, "seebeck_mass_in_electron_masses": {"300 K": [1.4, 1.5, 1.7, 2.5], "600 K": [2.0, 2.0, 2.1, 2.4], "900 K": [2.2, 2.2, 2.2, 2.3]}, "highest_power_factor_over_relaxation_time_1e10_W_per_m_K2_s": {"300 K": 10, "600 K": 27, "900 K": 37}, "doping_at_that_power_factor_per_cm3": {"300 K": 4e+20, "600 K": 7e+20, "900 K": 9e+20}, "seebeck_coefficient_at_that_power_factor_microvolt_per_K": {"300 K": 108, "600 K": 145, "900 K": 170}, "gap_of_these_bands_eV": 1.56}, "ground_state": {"method": "r²SCAN", "program": "dft", "energy_above_hull_meV_per_atom": 0, "magnetic_order": "none"}, "notes_on_the_results": {"notes": ["The bands are r²SCAN's, corrected by a fit to HSE06's own levels at 50 k-points. Near the edges the fit misses a point that is left out of it by about 8 meV, on average.", "The bands have a gap of 1.56 eV, against a gap of 0.84 eV in r²SCAN with spin–orbit coupling.", "Within 0.3 eV of their top, the valence bands have maxima at Γ (one valley), at Γ (one valley, 0.03 eV lower), at the zone-boundary point k = (0, 0.5, 0) (one valley, 0.10 eV lower), at Γ (one valley, 0.17 eV lower) and further off at other points. Here k is in the reciprocal axes of the conventional cell. Valleys with a barrier of under 15 meV between them count as one.", "The undoped values hang on the gap, and the coefficient above all on the assumption that electrons and holes have the same relaxation time. At 900 K they hold only for a perfect crystal, since a real one's defects can outnumber so few carriers. At 900 K the coefficient can be tens of μV/K off, since the sums count no state over 18 kT from the Fermi level. At 300 and 600 K the gap is too wide for the sums to give them."]}, "run_times": {"this_property": ["r²SCAN+SOC single point with band energies, 4 runs (16 atoms, 54 k-points): from 41 s (bands at 8 k-points) to 92 s (bands at 71 k-points) on 16 vCPUs (AMD EPYC), summing to 3.8 min.", "Gaussian-process model of a hybrid's correction to the bands, 4 runs: 1 to 2 s each on 4 vCPUs (AMD EPYC), summing to 6 s.", "HSE06+SOC single point with band energies, 7 runs (16 atoms, 3×3×3 k-mesh, bands at 6 k-points, light settings): 3.0 to 3.5 min each on 32 vCPUs (AMD EPYC), summing to 23 min.", "BoltzTraP2, band interpolation and Boltzmann transport (16 atoms, 20 bands, 89 irreducible k-points): 4 s on 4 vCPUs (AMD EPYC).", "BoltzTraP2, band interpolation and search for valleys (16 atoms, 20 bands, 89 irreducible k-points): 2 s on 4 vCPUs (AMD EPYC).", "Together these used 13 vCPU-hours."]}}